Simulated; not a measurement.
{"material": "amorphous SiZrO₄ on InP", "family": "amorphous insulators on silicon, germanium and other cubic channels", "design": {"channel": "InP", "host": "Si", "guest": "Zr", "share": 0.5, "nitrogen": 0}, "what": "one periodic stack of amorphous SiZrO₄ and InP(001), with two interfaces", "formula": "In48Zr25O112P40Si25", "method": "A stack is periodic, with two abrupt interfaces on InP(001), and has no native oxide, interlayer, hydrogen or fixed charge. Both of the channel's faces end in In. The insulator has just enough extra anions to take the electrons of the faces' cut bonds. The insulator was melted and quenched between the faces by the learned potential PET-MAD, with every mass set to 25 u, under restraints that keep the channel whole, its back bonds free of anions, the anions apart and the film unpolarised. Then r²SCAN relaxed it for up to about eight steps at one k-point, with the channel's inner planes held, and lined up the two sides by the potentials at their atoms. The insulator's edges are medians over 6 cells of the glass alone, which PET-MAD quenched and r²SCAN relaxed. They are from PBE0 with 1/ε∞ of exact exchange, in one snapshot of PET-MAD's zero-point and 300 K vibrations. The channel's edges are HSE06's at r²SCAN's lattice, with the valence edge raised as spin–orbit coupling raises r²SCAN's. The code is our DFT code, but for the channel's lattice and spin–orbit shift and the glass's ε∞, which are VASP's.", "check_against_measurements": {"summary": "This method failed its check, against internal photoemission from one group on 12 channels and photoemission from seven groups on silicon. Between channels, a change in the insulator's conduction edge over the channel's valence edge was 0.68 eV off (root mean square), where 0.5 was allowed and predicting no change gives 0.70. A change of insulator was 0.69 eV off for electrons, against 0.64, and 0.87 for holes, against 0.92. Without silica, both were about twice as far off as predicting no change. Against internal photoemission, the conduction edges of insulators other than silica lay 0.5 eV too low on silicon, on average, and 0.5 eV too high on germanium. Barriers for holes were 0.7 eV too high on average, and Al₂O₃'s and HfO₂'s on silicon 0.9 to 2.3 eV too high. Nine of the alloy channels weren't compared, SiGe among them. The channel's gap, which the barrier for electrons subtracts, is unchecked, as are the density, the permittivity and the bonds.", "properties": {}}, "caveats": ["The potential feels no long-range field, and it sets where the ions near the interface end up, and so the interface's dipole. Melting eight pairs again in r²SCAN moved their mean barriers by up to 0.7 eV, and the standard errors leave that out.", "A stack has a gap if r²SCAN gives it over 0.3 eV at its one k-point. The others are averaged in, and the mean is unsound if they are the majority.", "By our own rule, a cell is partly crystallised if its cations' strongest Bragg peak is over half a perfect crystal's. Glassy ones have 0.15 to 0.4 of it, and some lie between.", "The hybrid's gaps of these glasses can miss those of real films by about 2 eV either way. Silica's is 9.9 eV against a measured 8.9 (Afanas'ev and Stesmans, 2000)."], "this_stack": {"electron_barrier_ev": 2.888, "hole_barrier_ev": 3.091, "r2scan_gap_at_one_k_point_ev": 1.739}, "mean_of_all_stacks": {"electron_barrier_ev": 2.894, "hole_barrier_ev": 3.085, "percent_with_a_gap": 100.0}, "partly_crystallised": false, "strongest_bragg_peak_of_the_cations": 0.145, "mean_atom_of_the_channel_faces": {"bonds_to_insulator_anions": 2.5, "bonds_to_insulator_cations": 0.125, "bonds_along_the_face": 0.0, "share_with_under_four_bonds": 0.0}, "largest_force_left_ev_angstrom": 0.27, "quench_ps": 13.8, "structure_from_learned_potential": {"lattice_angstrom": [[11.81, 0.0, 0.0], [0.0, 11.81, 0.0], [0.0, 0.0, 33.036]], "sites_fractional": [["In", 0.995, 0.9826, 0.432], ["In", 0.2483, 0.2598, 0.4401], ["In", 0.9856, 0.4752, 0.4535], ["In", 0.2672, 0.7587, 0.4439], ["In", 0.4824, 0.0101, 0.4639], ["In", 0.78, 0.2564, 0.4474], ["In", 0.4942, 0.4869, 0.4562], ["In", 0.757, 0.7595, 0.4301], ["P", 0.1204, 0.3865, 0.3987], ["P", 0.3792, 0.1234, 0.4051], ["P", 0.1304, 0.8584, 0.3961], ["P", 0.3917, 0.6234, 0.4044], ["P", 0.6298, 0.3719, 0.4086], ["P", 0.8726, 0.121, 0.3962], ["P", 0.6035, 0.8843, 0.4062], ["P", 0.8821, 0.6136, 0.3998], ["In", 0.0018, 0.2525, 0.3562], ["In", 0.2539, 0.0022, 0.358], ["In", 0.9954, 0.7419, 0.3544], ["In", 0.2562, 0.5065, 0.3582], ["In", 0.5032, 0.2513, 0.3602], ["In", 0.7395, 0.9949, 0.3572], ["In", 0.5009, 0.7514, 0.3572], ["In", 0.7457, 0.495, 0.3583], ["P", 0.125, 0.125, 0.3128], ["P", 0.375, 0.375, 0.3128], ["P", 0.125, 0.625, 0.3128], ["P", 0.375, 0.875, 0.3128], ["P", 0.625, 0.125, 0.3128], ["P", 0.875, 0.375, 0.3128], ["P", 0.625, 0.625, 0.3128], ["P", 0.875, 0.875, 0.3128], ["In", 0.0, 0.0, 0.2681], ["In", 0.25, 0.25, 0.2681], ["In", 0.0, 0.5, 0.2681], ["In", 0.25, 0.75, 0.2681], ["In", 0.5, 0.0, 0.2681], ["In", 0.75, 0.25, 0.2681], ["In", 0.5, 0.5, 0.2681], ["In", 0.75, 0.75, 0.2681], ["P", 0.125, 0.375, 0.2234], ["P", 0.375, 0.125, 0.2234], ["P", 0.125, 0.875, 0.2234], ["P", 0.375, 0.625, 0.2234], ["P", 0.625, 0.375, 0.2234], ["P", 0.875, 0.125, 0.2234], ["P", 0.625, 0.875, 0.2234], ["P", 0.875, 0.625, 0.2234], ["In", 0.0, 0.25, 0.1787], ["In", 0.25, 0.0, 0.1787], ["In", 0.0, 0.75, 0.1787], ["In", 0.25, 0.5, 0.1787], ["In", 0.5, 0.25, 0.1787], ["In", 0.75, 0.0, 0.1787], ["In", 0.5, 0.75, 0.1787], ["In", 0.75, 0.5, 0.1787], ["P", 0.125, 0.125, 0.1341], ["P", 0.375, 0.375, 0.1341], ["P", 0.125, 0.625, 0.1341], ["P", 0.375, 0.875, 0.1341], ["P", 0.625, 0.125, 0.1341], ["P", 0.875, 0.375, 0.1341], ["P", 0.625, 0.625, 0.1341], ["P", 0.875, 0.875, 0.1341], ["In", 0.9957, 0.0064, 0.0897], ["In", 0.2524, 0.2494, 0.0886], ["In", 0.0049, 0.4929, 0.0885], ["In", 0.2532, 0.7457, 0.0891], ["In", 0.4955, 0.0041, 0.0898], ["In", 0.749, 0.2564, 0.0856], ["In", 0.5051, 0.4956, 0.0883], ["In", 0.7522, 0.7462, 0.0903], ["P", 0.1274, 0.3671, 0.0423], ["P", 0.3781, 0.1302, 0.0415], ["P", 0.1315, 0.8845, 0.0483], ["P", 0.3723, 0.6148, 0.0441], ["P", 0.6363, 0.3917, 0.0402], ["P", 0.8793, 0.1262, 0.0403], ["P", 0.627, 0.8775, 0.05], ["P", 0.8795, 0.6214, 0.0454], ["In", 0.0314, 0.2166, 0.9945], ["In", 0.2633, 0.9877, 0.9998], ["In", 0.9846, 0.7803, 0.0103], ["In", 0.252, 0.4882, 0.9961], ["In", 0.5056, 0.2606, 0.9985], ["In", 0.723, 0.018, 0.0009], ["In", 0.5011, 0.7534, 0.0078], ["In", 0.7796, 0.5233, 0.9864], ["Si", 0.7006, 0.1176, 0.5152], ["O", 0.8261, 0.6652, 0.7313], ["Zr", 0.5744, 0.2957, 0.7245], ["Zr", 0.1812, 0.0834, 0.6536], ["O", 0.649, 0.1667, 0.9785], ["Si", 0.2542, 0.2483, 0.8619], ["O", 0.5319, 0.4484, 0.5965], ["O", 0.5739, 0.117, 0.7052], ["Zr", 0.5987, 0.893, 0.5624], ["Si", 0.2805, 0.7824, 0.8354], ["O", 0.6728, 0.4598, 0.9427], ["Si", 0.788, 0.4797, 0.5992], ["Si", 0.0295, 0.3726, 0.8331], ["O", 0.7113, 0.0016, 0.541], ["Si", 0.4086, 0.3736, 0.9229], ["O", 0.4041, 0.2037, 0.7507], ["O", 0.8711, 0.8855, 0.7148], ["O", 0.5507, 0.305, 0.791], ["O", 0.4026, 0.6609, 0.5838], ["O", 0.0175, 0.6813, 0.79], ["Zr", 0.7249, 0.3434, 0.8127], ["O", 0.0708, 0.9823, 0.8945], ["O", 0.7944, 0.8349, 0.9038], ["O", 0.6143, 0.6716, 0.6952], ["Zr", 0.5647, 0.2739, 0.5891], ["O", 0.6788, 0.9398, 0.6802], ["Si", 0.0001, 0.1678, 0.5872], ["O", 0.1166, 0.0703, 0.4704], ["Zr", 0.3049, 0.4959, 0.7124], ["Si", 0.4584, 0.2023, 0.7977], ["O", 0.7406, 0.1686, 0.8012], ["O", 0.8247, 0.4772, 0.4794], ["O", 0.2332, 0.6478, 0.4916], ["O", 0.7898, 0.1463, 0.701], ["O", 0.9748, 0.3985, 0.8777], ["O", 0.695, 0.9534, 0.8296], ["O", 0.291, 0.0771, 0.5209], ["O", 0.5318, 0.0871, 0.8023], ["O", 0.6138, 0.7332, 0.555], ["O", 0.3997, 0.5468, 0.6583], ["Zr", 0.4649, 0.7515, 0.7579], ["Si", 0.0701, 0.9463, 0.847], ["O", 0.0304, 0.7389, 0.9538], ["Si", 0.0754, 0.7391, 0.6542], ["O", 0.224, 0.14, 0.8893], ["O", 0.0145, 0.7134, 0.4859], ["O", 0.0639, 0.3118, 0.9443], ["O", 0.9705, 0.4579, 0.7194], ["O", 0.0546, 0.0007, 0.6786], ["Zr", 0.0718, 0.8857, 0.5692], ["O", 0.6574, 0.9047, 0.9553], ["Si", 0.9459, 0.7297, 0.8318], ["Zr", 0.0204, 0.2068, 0.5052], ["Zr", 0.0197, 0.4405, 0.6577], ["O", 0.4758, 0.9549, 0.5283], ["Si", 0.0765, 0.0832, 0.7737], ["O", 0.6409, 0.356, 0.6717], ["O", 0.7632, 0.5381, 0.5547], ["O", 0.3174, 0.7609, 0.8813], ["O", 0.2028, 0.7084, 0.6431], ["O", 0.9219, 0.3444, 0.8025], ["O", 0.3697, 0.3776, 0.9711], ["O", 0.7086, 0.5139, 0.8028], ["O", 0.6859, 0.3385, 0.8686], ["O", 0.0296, 0.0677, 0.5539], ["O", 0.0565, 0.0625, 0.8214], ["O", 0.1307, 0.0891, 0.9653], ["Zr", 0.8959, 0.2955, 0.7349], ["Si", 0.6687, 0.054, 0.7993], ["Si", 0.1692, 0.0482, 0.9195], ["O", 0.7343, 0.3374, 0.7454], ["Zr", 0.2533, 0.4524, 0.5126], ["Zr", 0.4966, 0.9821, 0.6707], ["O", 0.9541, 0.299, 0.4598], ["O", 0.4783, 0.8679, 0.7146], ["O", 0.4168, 0.1869, 0.5861], ["O", 0.2476, 0.4679, 0.5711], ["O", 0.2287, 0.6625, 0.8193], ["Si", 0.2192, 0.9924, 0.4929], ["O", 0.9209, 0.8502, 0.5415], ["O", 0.1376, 0.287, 0.839], ["O", 0.8836, 0.1367, 0.6098], ["O", 0.0614, 0.9573, 0.754], ["Si", 0.6984, 0.0486, 0.7102], ["O", 0.1005, 0.1955, 0.6192], ["O", 0.3489, 0.3864, 0.4632], ["Si", 0.9051, 0.7886, 0.4997], ["O", 0.7956, 0.6987, 0.496], ["O", 0.622, 0.5618, 0.496], ["O", 0.817, 0.7044, 0.8214], ["O", 0.7269, 0.6799, 0.9566], ["O", 0.6319, 0.7244, 0.7786], ["O", 0.5063, 0.9307, 0.8913], ["Si", 0.7638, 0.8129, 0.9507], ["Zr", 0.0528, 0.6093, 0.9228], ["O", 0.0056, 0.6205, 0.6651], ["O", 0.1684, 0.2964, 0.4976], ["O", 0.1579, 0.8895, 0.5153], ["O", 0.632, 0.159, 0.6256], ["O", 0.9886, 0.2772, 0.5573], ["O", 0.966, 0.8637, 0.8358], ["Zr", 0.9834, 0.6274, 0.7275], ["O", 0.3567, 0.2185, 0.8297], ["Zr", 0.6733, 0.9536, 0.8891], ["O", 0.0187, 0.8251, 0.6235], ["Si", 0.1339, 0.5978, 0.7947], ["Si", 0.0029, 0.9151, 0.7122], ["O", 0.3118, 0.9284, 0.4621], ["O", 0.6297, 0.2177, 0.5382], ["O", 0.2092, 0.9838, 0.5975], ["Zr", 0.6831, 0.2591, 0.9227], ["O", 0.8767, 0.8719, 0.4612], ["Si", 0.6944, 0.644, 0.816], ["O", 0.3061, 0.3427, 0.8919], ["O", 0.378, 0.6249, 0.7413], ["O", 0.0636, 0.7882, 0.702], ["Zr", 0.3647, 0.0345, 0.5758], ["Zr", 0.7179, 0.786, 0.7216], ["O", 0.5048, 0.275, 0.9289], ["Si", 0.2679, 0.2278, 0.7391], ["O", 0.8253, 0.1641, 0.5006], ["O", 0.1565, 0.5805, 0.7466], ["O", 0.9898, 0.1686, 0.7518], ["O", 0.6942, 0.9901, 0.7548], ["O", 0.0067, 0.6611, 0.8671], ["O", 0.4995, 0.7075, 0.9447], ["O", 0.6263, 0.6505, 0.8587], ["O", 0.2015, 0.1383, 0.7679], ["O", 0.349, 0.0372, 0.6557], ["O", 0.1138, 0.7065, 0.5593], ["O", 0.4199, 0.5182, 0.5153], ["Zr", 0.7799, 0.2271, 0.6424], ["O", 0.9215, 0.3029, 0.6727], ["O", 0.2537, 0.3624, 0.7454], ["Zr", 0.5732, 0.5197, 0.6649], ["O", 0.2688, 0.9616, 0.9328], ["O", 0.6334, 0.0995, 0.472], ["O", 0.3821, 0.8126, 0.8043], ["O", 0.9314, 0.4969, 0.9458], ["O", 0.4616, 0.4904, 0.9066], ["O", 0.1944, 0.5544, 0.9438], ["O", 0.1867, 0.8829, 0.8342], ["O", 0.1877, 0.4715, 0.6627], ["O", 0.4739, 0.425, 0.7142], ["O", 0.5013, 0.9398, 0.6095], ["Si", 0.9527, 0.3687, 0.9257], ["Si", 0.7559, 0.5641, 0.5065], ["Zr", 0.5271, 0.5828, 0.5563], ["O", 0.7106, 0.1099, 0.8988], ["O", 0.0811, 0.5168, 0.5076], ["Zr", 0.5929, 0.5899, 0.9144], ["O", 0.8466, 0.8656, 0.9857], ["O", 0.7129, 0.5526, 0.6308], ["O", 0.3887, 0.8702, 0.9857], ["O", 0.093, 0.4846, 0.8161], ["Si", 0.1103, 0.6539, 0.5149], ["O", 0.9215, 0.4742, 0.6107], ["Zr", 0.2845, 0.5822, 0.6145], ["O", 0.2327, 0.2002, 0.6933], ["O", 0.7444, 0.3473, 0.5983], ["O", 0.8467, 0.2918, 0.9376], ["Zr", 0.4022, 0.8457, 0.9231]]}, "structure_after_r2scan": {"lattice_angstrom": [[11.81, 0.0, 0.0], [0.0, 11.81, 0.0], [0.0, 0.0, 33.036]], "sites_fractional": [["In", 0.9897, 0.9735, 0.4333], ["In", 0.2451, 0.2559, 0.4374], ["In", 0.9792, 0.4705, 0.456], ["In", 0.2645, 0.7522, 0.4451], ["In", 0.4822, 0.0083, 0.4628], ["In", 0.7784, 0.2379, 0.4452], ["In", 0.493, 0.4808, 0.4537], ["In", 0.7532, 0.7545, 0.4342], ["P", 0.1157, 0.3874, 0.3995], ["P", 0.3769, 0.1172, 0.405], ["P", 0.1276, 0.852, 0.3972], ["P", 0.3891, 0.6204, 0.4044], ["P", 0.6318, 0.3651, 0.4086], ["P", 0.8761, 0.1129, 0.3945], ["P", 0.6036, 0.8805, 0.4077], ["P", 0.8782, 0.6104, 0.4024], ["In", 0.0019, 0.2524, 0.3559], ["In", 0.2494, 0.9967, 0.358], ["In", 0.9913, 0.7377, 0.3549], ["In", 0.2534, 0.5043, 0.3582], ["In", 0.5016, 0.2488, 0.3601], ["In", 0.737, 0.9906, 0.3569], ["In", 0.4995, 0.7493, 0.3575], ["In", 0.7443, 0.493, 0.3585], ["P", 0.125, 0.125, 0.3128], ["P", 0.375, 0.375, 0.3128], ["P", 0.125, 0.625, 0.3128], ["P", 0.375, 0.875, 0.3128], ["P", 0.625, 0.125, 0.3128], ["P", 0.875, 0.375, 0.3128], ["P", 0.625, 0.625, 0.3128], ["P", 0.875, 0.875, 0.3128], ["In", 0.0, 0.0, 0.2681], ["In", 0.25, 0.25, 0.2681], ["In", 0.0, 0.5, 0.2681], ["In", 0.25, 0.75, 0.2681], ["In", 0.5, 0.0, 0.2681], ["In", 0.75, 0.25, 0.2681], ["In", 0.5, 0.5, 0.2681], ["In", 0.75, 0.75, 0.2681], ["P", 0.125, 0.375, 0.2234], ["P", 0.375, 0.125, 0.2234], ["P", 0.125, 0.875, 0.2234], ["P", 0.375, 0.625, 0.2234], ["P", 0.625, 0.375, 0.2234], ["P", 0.875, 0.125, 0.2234], ["P", 0.625, 0.875, 0.2234], ["P", 0.875, 0.625, 0.2234], ["In", 0.0, 0.25, 0.1787], ["In", 0.25, 0.0, 0.1787], ["In", 0.0, 0.75, 0.1787], ["In", 0.25, 0.5, 0.1787], ["In", 0.5, 0.25, 0.1787], ["In", 0.75, 0.0, 0.1787], ["In", 0.5, 0.75, 0.1787], ["In", 0.75, 0.5, 0.1787], ["P", 0.125, 0.125, 0.1341], ["P", 0.375, 0.375, 0.1341], ["P", 0.125, 0.625, 0.1341], ["P", 0.375, 0.875, 0.1341], ["P", 0.625, 0.125, 0.1341], ["P", 0.875, 0.375, 0.1341], ["P", 0.625, 0.625, 0.1341], ["P", 0.875, 0.875, 0.1341], ["In", 0.9935, 0.0088, 0.0896], ["In", 0.2488, 0.2528, 0.0888], ["In", 0.0026, 0.495, 0.089], ["In", 0.2511, 0.7484, 0.0894], ["In", 0.4914, 0.0074, 0.09], ["In", 0.7469, 0.2584, 0.0858], ["In", 0.5014, 0.4997, 0.0883], ["In", 0.7501, 0.7486, 0.0904], ["P", 0.1229, 0.3702, 0.0423], ["P", 0.3726, 0.1329, 0.0419], ["P", 0.1294, 0.8867, 0.0485], ["P", 0.3702, 0.6208, 0.0437], ["P", 0.6337, 0.3953, 0.0409], ["P", 0.876, 0.1295, 0.0403], ["P", 0.6237, 0.8812, 0.051], ["P", 0.8765, 0.6226, 0.046], ["In", 0.0254, 0.2227, 0.9943], ["In", 0.257, 0.9921, 0.9993], ["In", 0.9801, 0.7827, 0.0115], ["In", 0.2462, 0.4954, 0.997], ["In", 0.4981, 0.2671, 0.0006], ["In", 0.7164, 0.0239, 0.0023], ["In", 0.4962, 0.7635, 0.0071], ["In", 0.7714, 0.525, 0.988], ["Si", 0.7115, 0.1062, 0.5135], ["O", 0.8088, 0.6796, 0.734], ["Zr", 0.5558, 0.3112, 0.7286], ["Zr", 0.1841, 0.0849, 0.6524], ["O", 0.6413, 0.1742, 0.981], ["Si", 0.2403, 0.2606, 0.8654], ["O", 0.5207, 0.4368, 0.5943], ["O", 0.5563, 0.1368, 0.7088], ["Zr", 0.5916, 0.8918, 0.5611], ["Si", 0.277, 0.7988, 0.8299], ["O", 0.6638, 0.4658, 0.9437], ["Si", 0.7654, 0.4862, 0.602], ["Si", 0.0167, 0.3861, 0.8352], ["O", 0.7122, 0.9917, 0.54], ["Si", 0.4021, 0.3802, 0.9248], ["O", 0.3954, 0.2228, 0.7562], ["O", 0.8675, 0.9086, 0.719], ["O", 0.5385, 0.3261, 0.7957], ["O", 0.3944, 0.6507, 0.5832], ["O", 0.0024, 0.6881, 0.7917], ["Zr", 0.7129, 0.3665, 0.8145], ["O", 0.0624, 0.987, 0.8942], ["O", 0.7905, 0.8389, 0.9065], ["O", 0.5869, 0.7507, 0.7057], ["Zr", 0.5669, 0.2658, 0.583], ["O", 0.6611, 0.9623, 0.6838], ["Si", 0.992, 0.1659, 0.5894], ["O", 0.1056, 0.0556, 0.4735], ["Zr", 0.2816, 0.5104, 0.707], ["Si", 0.4489, 0.2217, 0.8032], ["O", 0.7327, 0.1914, 0.7968], ["O", 0.828, 0.475, 0.488], ["O", 0.2325, 0.6394, 0.4924], ["O", 0.7741, 0.1602, 0.7052], ["O", 0.9595, 0.4099, 0.8796], ["O", 0.701, 0.9816, 0.8328], ["O", 0.2733, 0.0694, 0.5237], ["O", 0.5263, 0.1094, 0.8088], ["O", 0.5939, 0.734, 0.5493], ["O", 0.3698, 0.5316, 0.652], ["Zr", 0.4476, 0.7751, 0.7438], ["Si", 0.0624, 0.9563, 0.8462], ["O", 0.0305, 0.7498, 0.9545], ["Si", 0.0706, 0.7412, 0.6586], ["O", 0.2123, 0.1471, 0.8901], ["O", 0.013, 0.7016, 0.4927], ["O", 0.0571, 0.3194, 0.9443], ["O", 0.9487, 0.4666, 0.7212], ["O", 0.0551, 0.0018, 0.677], ["Zr", 0.0695, 0.892, 0.5725], ["O", 0.6515, 0.9099, 0.9571], ["Si", 0.932, 0.7398, 0.8333], ["Zr", 0.0176, 0.2, 0.5048], ["Zr", 0.9938, 0.4535, 0.6587], ["O", 0.4746, 0.9626, 0.5267], ["Si", 0.0676, 0.0999, 0.775], ["O", 0.6122, 0.3412, 0.67], ["O", 0.7262, 0.5383, 0.5573], ["O", 0.3241, 0.781, 0.8751], ["O", 0.1967, 0.6999, 0.6504], ["O", 0.9086, 0.3607, 0.8044], ["O", 0.368, 0.386, 0.9734], ["O", 0.6902, 0.5346, 0.8071], ["O", 0.683, 0.3403, 0.87], ["O", 0.022, 0.0598, 0.5588], ["O", 0.0414, 0.0741, 0.8221], ["O", 0.1222, 0.0925, 0.9655], ["Zr", 0.8752, 0.3048, 0.7369], ["Si", 0.6618, 0.0768, 0.8024], ["Si", 0.16, 0.0525, 0.9195], ["O", 0.715, 0.3622, 0.7455], ["Zr", 0.2537, 0.4384, 0.5108], ["Zr", 0.488, 0.0036, 0.6662], ["O", 0.9476, 0.2949, 0.4611], ["O", 0.414, 0.9093, 0.7056], ["O", 0.4233, 0.1928, 0.5702], ["O", 0.2481, 0.453, 0.5692], ["O", 0.2169, 0.6772, 0.8183], ["Si", 0.2112, 0.9803, 0.4951], ["O", 0.9208, 0.8396, 0.5463], ["O", 0.124, 0.3001, 0.8426], ["O", 0.8753, 0.1395, 0.6126], ["O", 0.0631, 0.9757, 0.7537], ["Si", 0.6771, 0.0674, 0.7142], ["O", 0.0935, 0.1932, 0.621], ["O", 0.3513, 0.3754, 0.4619], ["Si", 0.9047, 0.7806, 0.5041], ["O", 0.7921, 0.6962, 0.5005], ["O", 0.6184, 0.5647, 0.4919], ["O", 0.8019, 0.7236, 0.8218], ["O", 0.7147, 0.6849, 0.9596], ["O", 0.614, 0.7481, 0.7835], ["O", 0.5075, 0.9483, 0.893], ["Si", 0.7567, 0.8163, 0.9531], ["Zr", 0.0467, 0.6194, 0.9237], ["O", 0.9888, 0.6298, 0.6682], ["O", 0.1669, 0.2853, 0.4957], ["O", 0.1537, 0.8758, 0.5189], ["O", 0.6194, 0.1526, 0.6235], ["O", 0.9831, 0.2696, 0.5573], ["O", 0.9586, 0.8726, 0.8356], ["Zr", 0.9634, 0.6352, 0.7303], ["O", 0.3458, 0.2361, 0.834], ["Zr", 0.675, 0.9629, 0.8918], ["O", 0.0201, 0.8218, 0.6247], ["Si", 0.1221, 0.6084, 0.7953], ["Si", 0.0006, 0.9278, 0.7134], ["O", 0.3061, 0.9213, 0.4646], ["O", 0.657, 0.2157, 0.5364], ["O", 0.2081, 0.9768, 0.6], ["Zr", 0.6777, 0.2672, 0.9258], ["O", 0.8788, 0.8625, 0.465], ["Si", 0.6754, 0.6674, 0.8185], ["O", 0.2923, 0.3507, 0.897], ["O", 0.3597, 0.6453, 0.7301], ["O", 0.0516, 0.7954, 0.7053], ["Zr", 0.3634, 0.0393, 0.5752], ["Zr", 0.7154, 0.8161, 0.7332], ["O", 0.4982, 0.2808, 0.9292], ["Si", 0.2605, 0.2362, 0.741], ["O", 0.8386, 0.1387, 0.4976], ["O", 0.1395, 0.5868, 0.7471], ["O", 0.9812, 0.1846, 0.7524], ["O", 0.6746, 0.0048, 0.7584], ["O", 0.9876, 0.6687, 0.8688], ["O", 0.4892, 0.7168, 0.9443], ["O", 0.6157, 0.6721, 0.8628], ["O", 0.1907, 0.1611, 0.7734], ["O", 0.3596, 0.0848, 0.6393], ["O", 0.1306, 0.6756, 0.5648], ["O", 0.4192, 0.509, 0.5132], ["Zr", 0.7656, 0.2243, 0.6445], ["O", 0.8961, 0.3145, 0.6736], ["O", 0.2394, 0.3706, 0.7389], ["Zr", 0.5372, 0.4866, 0.655], ["O", 0.2612, 0.9667, 0.9319], ["O", 0.6386, 0.0967, 0.4711], ["O", 0.3689, 0.8247, 0.7953], ["O", 0.9278, 0.5084, 0.9485], ["O", 0.4544, 0.4962, 0.9073], ["O", 0.1878, 0.561, 0.9446], ["O", 0.18, 0.8977, 0.832], ["O", 0.159, 0.4718, 0.6588], ["O", 0.4584, 0.4383, 0.7123], ["O", 0.4935, 0.9367, 0.6078], ["Si", 0.9452, 0.3802, 0.928], ["Si", 0.747, 0.5632, 0.5086], ["Zr", 0.5192, 0.58, 0.5535], ["O", 0.7179, 0.116, 0.9055], ["O", 0.0836, 0.5036, 0.5086], ["Zr", 0.5836, 0.5983, 0.9161], ["O", 0.8394, 0.8661, 0.9885], ["O", 0.6845, 0.5537, 0.634], ["O", 0.3862, 0.8814, 0.9846], ["O", 0.0841, 0.4966, 0.8189], ["Si", 0.1137, 0.6389, 0.5181], ["O", 0.899, 0.4944, 0.6108], ["Zr", 0.2565, 0.5854, 0.6071], ["O", 0.2401, 0.1806, 0.6975], ["O", 0.7356, 0.3502, 0.6022], ["O", 0.8386, 0.3075, 0.9433], ["Zr", 0.399, 0.8578, 0.921]]}, "definitions": "The barrier for holes is the channel's valence edge less the insulator's, and that for electrons is the insulator's conduction edge less the channel's. By our own rule, the glass's valence edge passes over one filled level for every 20 anions, which in oxides usually puts it 0.2 to 0.7 eV under the highest, and with nitrogen can put it further. Its conduction edge passes over up to as many empty levels that are spread over fewer than ten atoms.", "run_times": ["r²SCAN and HSE06 on the channel's crystal in our DFT code (8 atoms): 28 s on 16 vCPUs (AMD EPYC).", "melt, quench and vibrations of the glass with PET-MAD, 6 runs (108 atoms): 3,154 to 3,234 s each on 4 vCPUs (AMD EPYC).", "r²SCAN relaxation of the glass in our DFT code, 6 runs (108 atoms): 109 to 678 s each on 16 vCPUs (AMD EPYC, Intel Xeon).", "levels of the glass in our DFT code, once with HSE06 and twice with dielectric-dependent PBE0, 6 runs (108 atoms): 219 to 726 s each on 16 vCPUs (AMD EPYC, Intel Xeon).", "melt and quench of the insulator on the channel with PET-MAD, 10 runs (250 atoms): 702 to 1,395 s each on 16 vCPUs (AMD EPYC, Intel Xeon).", "r²SCAN relaxation of the stack in our DFT code, 10 runs (250 atoms): 202 to 518 s each on 16 vCPUs (AMD EPYC, Intel Xeon)."]}